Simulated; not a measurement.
{"subject": "Diffusion of one Al adatom at a close-packed step of Cu(100)", "series": ["Adatoms at a close-packed step of Cu(100), in which the adatom changes", "Al adatoms at a close-packed step of metals' fcc (100) faces, in which the substrate's metal changes"], "substrate": "The cell has Cu₈₀ and one adatom, in 10.07 × 11.54 Å at 84°, and is 22.9 Å high. It was cut from the fcc crystal (a = 3.561 Å in r²SCAN+rVV10), with close-packed rows along x, and its lowest 40 atoms are held. The slab is the vicinal (9 1 1) face, whose straight steps have no kinks and lie only four or five rows apart. The clean slab was relaxed in each semilocal method, also from one random shake, which found nothing lower by over 0.02 eV. No other reconstruction was tried, whatever the real face does.", "method": {"r²SCAN+rVV10": "Plane-wave PAW in the DFT code, with a cutoff of 450 eV (the middle of a smooth one), 3 × 3 k-points centred on Γ, Gaussian smearing of 0.15 eV extrapolated to zero, and a dipole correction. Sites and saddles were run without spin, unless a test of each found a lower magnetic state. Each site and saddle is converged to 0.03 eV/Å on DFT's own forces, and each saddle's DFT curvature along its path is negative or nearly zero, unless a doubt says otherwise. Forces had an SCF tolerance of 1e-6 eV an atom, which is looser than the default. Each energy had the default, and the program's search for lower electronic states.", "PBEsol": "Converged in the same way at its own lattice constant (+0.1%), with a cutoff of 420 eV. Its points began at r²SCAN+rVV10's, and it had no search of its own for other sites or paths.", "RPBE": "Converged in the same way at its own lattice constant (+3.2%), with a cutoff of 420 eV. Its points began at r²SCAN+rVV10's, and it had no search of its own for other sites or paths.", "search": "The learned potential PET-MAD-S v1.6.0, corrected to this case's 21 r²SCAN+rVV10 points, proposed the structures. From 19 unlike places it found 4 sites and traced 6 paths between sites, and 1 exchange with one surface atom, of which DFT followed the lowest if it came within about 0.6 eV of the hops. Every energy here is DFT's, but which sites a saddle joins, and the stability of each point in other directions, rest on that corrected potential.", "left_out": "The energies have no zero-point or thermal part, and no spin–orbit coupling. The cell is neutral, and the surface has no defects but those named."}, "known_errors": ["Against 5 measured barriers along steps, r²SCAN+rVV10's median error is 35% (0.27 eV), and against 10 measured Ehrlich–Schwoebel barriers it is 0.15 eV (120% of their mean size), with 0.68 eV the worst. PBEsol's are 39% and 136%, and RPBE's 30% and 98%. Always guessing the median measured value would err by 18% and 0.05 eV (44%), so both miss our marks. It was noticed afterwards that one measured descent probably counts from a trap at the step's brink. Counted so, r²SCAN+rVV10's median error falls to 0.10 eV (85%), which still misses. Real steps have kinks, at which descent can be easier. On flat faces, mostly of metals, r²SCAN+rVV10's barriers have a median error of 26% against 87 measurements, which misses our mark of 20%.", "Against 26 measured adsorption energies of metal atoms, nearly all on metals, r²SCAN+rVV10's median error is 26% (0.53 eV; always guessing the measured median gives 15%), and it binds too strongly in 21. That misses our mark of 10%.", "A harder search from other starts, begun on another potential, was made for 7 random cases of this sort (1 slower one had not ended, and may do worse). It changed none of 27 barriers by over 0.03 eV, and 1 more had a value in only one of the searches. Rearranged structures are only met by chance, and it met one over 0.1 eV below the usual search's lowest in none of those cases.", "In 4 random cases at steps, one more layer with a finer k-mesh and more vacuum changed barriers by a mean of 0.02 eV (4% of their mean size) and at most 0.05 eV, and adsorption energies by a mean of 0.01 eV (1% or less of their mean size) and at most 0.01 eV. It changed one case's Ehrlich–Schwoebel barriers by more, from +0.09 to -0.06 eV by a hop, and from -0.07 to -0.16 by exchange. Wider terraces weren't tried. "], "meanings": "An adsorption energy is from the clean slab and the free atom, and is negative where the atom binds. The terrace's hop runs along the step, between the first and second rows behind the edge's own. A barrier for descending counts from the lowest site at the brink, or from the terrace's if the brink has none. An Ehrlich–Schwoebel barrier is the descent's saddle less that of the terrace's hop. In an exchange the adatom takes the place of an atom of the edge, and pushes it out to the step's foot. Exchange on the terrace and along the foot isn't covered, though on some (100) faces it is the terrace's easier move.", "energies_eV": {"barrier for hopping on the terrace": {"r²SCAN+rVV10": 0.559, "PBEsol": 0.549, "RPBE": 0.492}, "barrier for hopping along the step's foot": {"r²SCAN+rVV10": 0.356, "PBEsol": 0.345, "RPBE": 0.314}, "barrier for descending by a hop": {"r²SCAN+rVV10": 0.761, "PBEsol": 0.768, "RPBE": 0.669}, "Ehrlich–Schwoebel barrier, by a hop": {"r²SCAN+rVV10": 0.293, "PBEsol": 0.297, "RPBE": 0.231}, "barrier for descending by exchange": {"r²SCAN+rVV10": 0.401, "PBEsol": 0.408, "RPBE": 0.293}, "Ehrlich–Schwoebel barrier, by exchange": {"r²SCAN+rVV10": -0.067, "PBEsol": -0.063, "RPBE": -0.145}, "energy at the step's foot, from the terrace": {"r²SCAN+rVV10": -0.506, "PBEsol": -0.498, "RPBE": -0.413}, "adsorption energy at the step's foot": {"r²SCAN+rVV10": -4.234, "PBEsol": -4.293, "RPBE": -3.413}}, "agreement_between_methods": ["The barrier for hopping along the step's foot spans 0.042 eV among these 3 methods, or 12% of their mean size.", "The adsorption energy at the step's foot spans 0.880 eV among these 3 methods, or 22% of their mean size.", "Of descent by a hop and descent by exchange, descent by exchange is lower in r²SCAN+rVV10, PBEsol and RPBE.", "They agree on the sign of each energy that more than one of them gives."], "rates_per_second": {"about": "At 25, 100, 250 and 400 °C, for crossing one copy of that saddle from the site that its barrier counts from, by transition-state theory with no tunnelling or recrossing. Every method takes r²SCAN+rVV10's prefactors, which treat the adatom alone, on a held slab, as a quantum harmonic oscillator. The prefactors haven't been checked against measurements, and an error of 0.1 eV in a barrier changes a rate 49-fold at 25 °C and 5.6-fold at 400 °C.", "hopping on the terrace": {"prefactor": "7.0e12, 6.9e12, 6.8e12, 6.8e12 (from vibrations of 5.7, 5.8 and 7.3 THz at the site, and 4.7 and 7.7 THz across the saddle)", "r²SCAN+rVV10": "2.5e3, 1.9e5, 2.8e7, 4.4e8", "PBEsol": "3.7e3, 2.7e5, 3.5e7, 5.3e8", "RPBE": "3.4e4, 1.6e6, 1.2e8, 1.4e9", "fastest_over_slowest": "14, 8, 4.4, 3.2"}, "hopping along the step's foot": {"prefactor": "5.5e12, 5.5e12, 5.4e12, 5.4e12 (from vibrations of 5.0, 6.8 and 7.4 THz at the site, and 6.0 and 7.9 THz across the saddle)", "r²SCAN+rVV10": "5.3e6, 8.5e7, 2.0e9, 1.2e10", "PBEsol": "8.1e6, 1.2e8, 2.6e9, 1.4e10", "RPBE": "2.7e7, 3.1e8, 5.1e9, 2.4e10", "fastest_over_slowest": "5.1, 3.7, 2.5, 2.1"}, "descending by a hop": {"prefactor": "7.4e12, 7.3e12, 7.2e12, 7.2e12 (from vibrations of 5.6, 5.7 and 7.3 THz at the site, and 4.2 and 7.6 THz across the saddle)", "r²SCAN+rVV10": "1.0e0, 3.9e2, 3.4e5, 1.4e7", "PBEsol": "7.8e-1, 3.1e2, 2.9e5, 1.3e7", "RPBE": "3.7e1, 6.8e3, 2.6e6, 7.1e7", "fastest_over_slowest": "47, 22, 9, 5.5"}, "descending by exchange": {"prefactor": "7.0e12, 6.9e12, 6.8e12, 6.8e12 (assumed to be that for hopping on the terrace, so these rates may be tenfold off or more)", "r²SCAN+rVV10": "1.2e6, 2.6e7, 9.3e8, 6.7e9", "PBEsol": "8.9e5, 2.1e7, 8.0e8, 6.0e9", "RPBE": "7.8e7, 7.6e8, 1.0e10, 4.3e10", "fastest_over_slowest": "88, 36, 13, 7.3"}}, "sites_and_saddles_in_r²SCAN+rVV10": {"terrace site": {"nearest_neighbours_A": "2 Cu at 2.41, 2 Cu at 2.42", "distance_beyond_the_edge's_row_A": -3.76, "height_over_the_edge's_row_A": 1.68, "most_displaced_atom_of_the_slab": "Cu, by 0.07 Å", "adatom's_Bader_charge_e": 0.98, "adatom's_Hirshfeld_moment_muB": 0.0, "change_in_the_work_function_eV": -0.09, "atoms_around_the_adatom_A": "Al 0.00 0.00 0.00; Cu -1.30 -1.01 -1.76; Cu 1.30 -1.01 -1.76; Cu 1.29 1.52 -1.37; Cu -1.29 1.52 -1.37; Cu 0.00 0.54 -3.32; Cu 0.00 -1.94 -3.69; Cu 2.51 0.54 -3.31; Cu -2.51 0.54 -3.31"}, "saddle on the terrace": {"energy_over_the_terrace_site_eV": 0.559, "nearest_neighbours_A": "1 Cu at 2.33, 1 Cu at 2.35", "distance_beyond_the_edge's_row_A": -3.77, "height_over_the_edge's_row_A": 1.96, "most_displaced_atom_of_the_slab": "Cu, by 0.07 Å", "adatom's_Bader_charge_e": 0.8, "adatom's_Hirshfeld_moment_muB": 0.0, "change_in_the_work_function_eV": -0.12, "adatom's_rough_share_of_the_motion_along_the_path": 0.96, "atoms_around_the_adatom_A": "Al 0.00 0.00 0.00; Cu 0.00 -0.96 -2.12; Cu 0.00 1.61 -1.71; Cu -2.48 -0.92 -2.03; Cu 2.49 -0.92 -2.03; Cu 2.49 1.55 -1.65; Cu -2.49 1.55 -1.65; Cu 1.26 0.60 -3.61; Cu -1.27 0.60 -3.61; Cu 0.00 -3.39 -2.43"}, "site at the brink": {"energy_over_the_terrace_site_eV": 0.091, "nearest_neighbours_A": "2 Cu at 2.42, 2 Cu at 2.43", "distance_beyond_the_edge's_row_A": -1.23, "height_over_the_edge's_row_A": 1.68, "most_displaced_atom_of_the_slab": "Cu, by 0.07 Å", "adatom's_Bader_charge_e": 0.95, "adatom's_Hirshfeld_moment_muB": 0.0, "change_in_the_work_function_eV": -0.04, "atoms_around_the_adatom_A": "Al 0.00 0.00 0.00; Cu 1.29 -1.04 -1.76; Cu -1.29 -1.04 -1.76; Cu 1.28 1.50 -1.42; Cu -1.28 1.50 -1.43; Cu 0.00 0.54 -3.34; Cu 0.00 -1.95 -3.69; Cu 2.51 0.53 -3.31; Cu 0.00 3.05 -2.87; Cu -2.51 0.54 -3.31"}, "saddle of the descent by a hop": {"energy_over_the_terrace_site_eV": 0.852, "nearest_neighbours_A": "2 Cu at 2.36", "distance_beyond_the_edge's_row_A": 0.64, "height_over_the_edge's_row_A": 1.87, "most_displaced_atom_of_the_slab": "Cu, by 0.02 Å", "adatom's_Bader_charge_e": 0.79, "adatom's_Hirshfeld_moment_muB": 0.0, "change_in_the_work_function_eV": -0.16, "adatom's_rough_share_of_the_motion_along_the_path": 0.99, "atoms_around_the_adatom_A": "Al 0.00 0.00 0.00; Cu 1.27 -0.35 -1.95; Cu -1.28 -0.35 -1.95; Cu 0.00 1.26 -3.33; Cu -1.26 -2.80 -2.27; Cu 1.26 -2.81 -2.27; Cu 0.00 -1.29 -3.82"}, "saddle of the descent by exchange": {"energy_over_the_terrace_site_eV": 0.492, "nearest_neighbours_A": "1 Cu at 2.30, 1 Cu at 2.32, 1 Cu at 2.42, 1 Cu at 2.53", "distance_beyond_the_edge's_row_A": -0.96, "height_over_the_edge's_row_A": 1.24, "most_displaced_atom_of_the_slab": "Cu, by 1.01 Å, with its neighbours 1 Al at 2.32, 1 Cu at 2.35, 1 Cu at 2.37, 1 Cu at 2.58, 1 Cu at 2.68 Å", "adatom's_Bader_charge_e": 1.17, "adatom's_Hirshfeld_moment_muB": 0.0, "change_in_the_work_function_eV": -0.03, "adatom's_rough_share_of_the_motion_along_the_path": 0.43, "atoms_around_the_adatom_A": "Al 0.00 0.00 0.00; Cu -0.86 -1.61 -1.40; Cu -0.75 2.08 -0.70; Cu 1.79 1.27 -1.02; Cu 1.71 -1.30 -1.34; Cu 0.49 0.20 -2.89; Cu -1.96 0.20 -2.88; Cu -3.15 1.19 -1.04; Cu 0.55 2.71 -2.58; Cu -3.29 -1.30 -1.39; Cu 0.50 -2.30 -3.32; Cu 3.01 0.22 -2.89"}, "site at the step's foot": {"energy_over_the_terrace_site_eV": -0.506, "nearest_neighbours_A": "2 Cu at 2.44, 2 Cu at 2.47, 1 Cu at 2.48", "distance_beyond_the_edge's_row_A": 2.51, "height_over_the_edge's_row_A": -0.0, "most_displaced_atom_of_the_slab": "Cu, by 0.08 Å", "adatom's_Bader_charge_e": 1.08, "adatom's_Hirshfeld_moment_muB": 0.0, "change_in_the_work_function_eV": -0.07, "atoms_around_the_adatom_A": "Al 0.00 0.00 0.00; Cu -1.31 -0.92 -1.84; Cu 1.32 -0.92 -1.84; Cu -1.26 1.58 -1.41; Cu 1.27 1.57 -1.42; Cu 0.00 -2.46 -0.36; Cu 0.00 0.58 -3.39; Cu -2.51 -2.47 -0.37; Cu 2.51 -2.47 -0.37"}, "saddle along the step's foot": {"energy_over_the_terrace_site_eV": -0.15, "nearest_neighbours_A": "1 Cu at 2.33, 1 Cu at 2.43, 2 Cu at 2.58", "distance_beyond_the_edge's_row_A": 2.32, "height_over_the_edge's_row_A": 0.26, "most_displaced_atom_of_the_slab": "Cu, by 0.21 Å", "adatom's_Bader_charge_e": 0.93, "adatom's_Hirshfeld_moment_muB": 0.0, "change_in_the_work_function_eV": -0.04, "adatom's_rough_share_of_the_motion_along_the_path": 0.94, "atoms_around_the_adatom_A": "Al 0.00 0.00 0.00; Cu 0.00 -0.72 -2.22; Cu 0.00 1.79 -1.65; Cu 1.24 -2.19 -0.58; Cu -1.23 -2.19 -0.58; Cu -2.51 -0.65 -2.01; Cu 2.52 -0.65 -2.01; Cu -2.50 1.81 -1.67; Cu 2.50 1.81 -1.67; Cu -1.27 0.83 -3.64; Cu 1.27 0.83 -3.64; Cu 0.00 -3.20 -2.48"}}, "clean_surface": {"work_function_eV": {"r²SCAN+rVV10": 4.56, "PBEsol": 4.6, "RPBE": 4.28}}, "free_atom": {"moment_muB": {"r²SCAN+rVV10": 1.0, "PBEsol": 1.0, "RPBE": 1.0}}, "run_times": ["r²SCAN+rVV10 relaxation of a bulk metal in the DFT code (1 atoms): 8 s on 8 vCPUs (AMD EPYC).", "r²SCAN+rVV10 relaxation of a clean slab (80 atoms): 394 s on 16 vCPUs (AMD EPYC).", "search for sites and paths on the learned potential PET-MAD-S v1.6.0 (81 atoms): 270 s on 8 vCPUs (AMD EPYC).", "r²SCAN+rVV10 single points that steer the search in the DFT code, 4 runs (81 atoms): 78 to 414 s each on 16 vCPUs (Intel Xeon).", "search for sites and paths on the learned potential PET-MAD-S v1.6.0, corrected to the DFT points so far, 2 runs (81 atoms): 425 to 434 s each on 8 vCPUs (AMD EPYC).", "r²SCAN+rVV10 points that settle a minimum, and its search for lower states, in the DFT code, 3 runs (81 atoms): 687 to 3,807 s each on 16 vCPUs (AMD EPYC, Intel Xeon, Intel Xeon 6975P-C).", "r²SCAN+rVV10 points that settle a saddle, and its search for lower states, in the DFT code, 4 runs (81 atoms): 652 to 1,185 s each on 16 vCPUs (AMD EPYC, Intel Xeon).", "r²SCAN+rVV10 single point of a clean slab, with the search for lower states, in the DFT code (80 atoms): 399 s on 16 vCPUs (AMD EPYC).", "r²SCAN+rVV10 states of a free atom in the DFT code (1 atoms): 222 s on 8 vCPUs (AMD EPYC).", "r²SCAN+rVV10 single points for the adatom's vibrations in the DFT code, 6 runs (81 atoms): 208 to 355 s each on 16 vCPUs (AMD EPYC, Intel Xeon).", "PBEsol relaxation of a bulk metal in the DFT code (1 atoms): 7 s on 8 vCPUs (AMD EPYC).", "PBEsol relaxation of a clean slab, 2 runs (80 atoms): 33 to 232 s each on 16 vCPUs (AMD EPYC).", "PBEsol single point of a clean slab, with the search for lower states, in the DFT code (80 atoms): 256 s on 16 vCPUs (AMD EPYC).", "PBEsol states of a free atom in the DFT code (1 atoms): 65 s on 8 vCPUs (AMD EPYC).", "PBEsol points that settle a minimum, and its search for lower states, in the DFT code, 3 runs (81 atoms): 497 to 994 s each on 16 vCPUs (Intel Xeon).", "PBEsol points that settle a saddle, and its search for lower states, in the DFT code, 4 runs (81 atoms): 338 to 580 s each on 16 vCPUs (AMD EPYC, Intel Xeon).", "RPBE relaxation of a bulk metal in the DFT code (1 atoms): 6 s on 8 vCPUs (AMD EPYC).", "RPBE relaxation of a clean slab, 2 runs (80 atoms): 34 to 230 s each on 16 vCPUs (AMD EPYC).", "RPBE single point of a clean slab, with the search for lower states, in the DFT code (80 atoms): 323 s on 16 vCPUs (AMD EPYC).", "RPBE states of a free atom in the DFT code (1 atoms): 41 s on 8 vCPUs (AMD EPYC).", "RPBE points that settle a minimum, and its search for lower states, in the DFT code, 3 runs (81 atoms): 413 to 1,094 s each on 16 vCPUs (Intel Xeon).", "RPBE points that settle a saddle, and its search for lower states, in the DFT code, 4 runs (81 atoms): 342 to 1,021 s each on 16 vCPUs (AMD EPYC, Intel Xeon)."]}